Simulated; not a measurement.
{"formula": "MgZr2In2", "space_group": "P4/mbm", "property": "optical response and colour of a metal", "method": {"name": "r²SCAN", "program": "dft", "known_error": "In our tests on 21 metals, its reflectance near 633 nm missed the measured one by 4 percentage points in the median, but by 19 to 28 in copper, TiN and AuAl₂, and in an earlier test by 38 in VN."}, "notes": ["The spectrum is that of independent particles, without local fields or spin–orbit coupling. The free electrons' damping isn't calculated, but taken as 0.1 eV. The transitions between bands are smeared by 0.1 eV, and their lifetimes, which would smooth peaks and dips, are left out.", "A reflectance is a flat surface's at normal incidence, and the colour is that of its mirror reflection in daylight. They and ε are means over polarisations. The film is free-standing and has that mean ε, and the sunlight is AM1.5G. The sphere is far smaller than the wavelength, and a value for a range is a mean over photon energy. The dip is the lowest clear local minimum from 390 to 750 nm, and its place is only rough.", "The lowest plasmon is taken as the first energy at which ε₁ rises through zero with an ε₂ under 2, or under 5 if that zero is sharp. The strongest peak of energy loss can lie far higher. Over 8 eV ε₁ often grazes zero, so the plasmon can be many eV wide, and another zero could have counted. Its energy hasn't been tested against measurement."], "structure": {"cell": {"a": 7.474, "c": 4.076}, "sites": [["Mg", "2a", 0, 0, 0], ["Zr", "4h", 0.1738, 0.6738, 0.5], ["In", "4g", 0.3692, 0.8692, 0]], "relaxed_in": "r²SCAN", "starting_structure": "a calculated one from the Alexandria database"}, "values": {"unscreened_plasma_energy_of_free_electrons_eV": 2.04, "polarisation_of_plasmon_and_onset": "none, as they are those of the mean ε", "lowest_plasmon_eV": 13.59, "interband_onset_eV": null, "reflectance_percent": {"450 nm": 48, "550 nm": 45, "633 nm": 52, "650 nm": 53}, "permittivity_at_633_nm": {"ε1": -1.2, "ε2": 16}, "dip_in_reflectance": {"wavelength_nm": 550, "reflectance_percent": 45}, "interband_ε2": {"0.5 eV": 48, "0.75 eV": 43, "1 eV": 38, "1.25 eV": 31, "1.5 eV": 27, "2 eV": 15, "3 eV": 11, "5 eV": 10}, "plasmonic_quality_−ε1/ε2_at_633_nm": 0.07, "colour_CIELAB": {"L*": 74, "a*": 3, "b*": -1, "C*": 3}, "sunlight_absorbed_by_an_opaque_piece_percent": 46, "daylight_through_a_10_nm_film_percent": 30, "width_of_hyperbolic_range_eV": 0.0, "absorption_of_a_small_sphere_in_water_um2_per_um3": {"400 to 700 nm": 18, "700 to 1350 nm": 5.0}, "mean_interband_ε2_from_800_to_2500_nm": 37}, "ground_state": {"method": "r²SCAN", "program": "dft", "energy_above_hull_meV_per_atom": 114, "magnetic_order": "none"}, "notes_on_the_results": {"notes": ["The free electrons' plasma energy is 2.04 eV (2.0 across c and 2.1 along c). The mean ε₁ first rises through zero at 0.24 eV, but with an ε₂ of 59 that is too damped to count as a plasmon. The lowest zero that is sharp, or has little loss, is the plasmon at 13.59 eV.", "Up to 8 eV, the mean ε₂ of the transitions between bands has local peaks of 49 at 0.6 eV and 14 at 5.3 eV. It is already over 1 at 0.3 eV, the lowest energy that is looked at, so no onset is given. A clear window, in which it stays under 1 just above the plasmon, is looked for only where the plasmon lies under 5 eV.", "At 633 nm, by axis, ε is −2.2 + 16i across c and 0.84 + 17i along c. Depending on the polarisation, it reflects 53% across c and 50% along c, a contrast of 2 points by the unrounded values.", "The absorption of a small sphere of it in water has no strong, clear peak between 0.5 and 5 eV, but rises to 40 μm² per μm³ by 5 eV. The sphere's plasmon needs ε₁ near −3.5 and a small ε₂.", "From 4.56 eV to 5.31 eV, ε₁ is negative for one polarisation and positive for another, and that is the widest of several such stretches. But to count as hyperbolic it has to be larger in size than ε₂ in both, and no such range is 0.05 eV wide. Within that stretch it comes nearest at 4.76 eV, where ε is 3.0 + 8.4i across c and −2.7 + 11i along c."]}, "run_times": {"this_property": ["r²SCAN single point with independent-particle optics (10 atoms, 252 k-points, 63-point k-mesh for the optics, 147 bands, k·p interpolation between the k-points): 81 s on 4 vCPUs (Intel Xeon)."]}}